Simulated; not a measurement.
{"formula": "ScPSe3", "space_group": "R-3", "property": "band gap", "method": {"name": "HSE06, without phonons or spin–orbit coupling", "program": "dft", "known_error": "In our tests HSE06 closed several narrow gaps, of up to 0.3 eV, and an optical one of 0.75 eV. A zero can also be false where the real crystal has a lower symmetry."}, "notes": ["The calculation keeps the crystal's symmetry, so it could miss a gap that needs orbitals or charges to order, or atoms to pair."], "values": {"band_gap_eV": 0.0}, "structure": {"cell": {"a": 6.507, "c": 19.46}, "sites": [["Sc", "6c", 0, 0, 0.1669], ["P", "6c", 0, 0, 0.442], ["Se", "18f", 0.001, 0.3429, 0.5855]], "relaxed_in": "r²SCAN+rVV10", "starting_structure": "a calculated one from the Open Quantum Materials Database"}, "ground_state": {"method": "r²SCAN+rVV10", "program": "dft", "energy_above_hull_meV_per_atom": 105, "band_gap_eV": 0.0, "magnetic_order": "none"}, "run_times": {"this_property": ["HSE06 single point with band energies (10 atoms, 4×4×4 k-mesh, bands at 2 k-points): 36 s on 16 vCPUs (AMD EPYC)."]}}